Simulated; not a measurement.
{"formula": "ScZrAu", "space_group": "Cmcm", "property": "Mössbauer parameters", "of": {"nucleus": "197Au"}, "method": {"name": "r²SCAN", "program": "dft", "known_error": "Those of linear gold(I) were 11 to 38% too small, and those of square-planar gold(III) up to 1.9 mm/s off, most of all where the measured one is near zero. These runs use the DFT code's usual PAW data, as the ground state did."}, "notes": ["The hyperfine field rests on the calculated magnetic order, leaves out its orbital and dipolar parts, which can be as large, and isn't given as a value. It has hardly been tested at this nucleus, and may be several times off.", "Spin–orbit coupling is left out, which can move the gradients at and beside Au. In our tests it moved some heavy elements' by next to nothing, and Bi's in Bi₂Se₃ by over half.", "The gradients are those of the magnetic state, whose order, uneven filling of the orbitals or slight distortion can give a site a gradient or an asymmetry that the structure's symmetry forbids.", "The line was fitted to shifts from −1.47 to +2.45 mm/s, so one outside that range may be further off."], "caution": "The crystal's structure or ground state is in some doubt; see the notes after the results.", "values": {"sites": {"Au": {"isomer_shift_mm_per_s": null, "quadrupole_splitting_mm_per_s": 1.1, "Vzz_1e21_V_per_m2": 10.3, "asymmetry": 0.01, "Vzz_axis": "along a", "contact_hyperfine_field_T": null}}}, "structure": {"cell": {"a": 3.433, "b": 15.327, "c": 4.756}, "sites": [["Sc", "4c", 0, 0.0783, 0.25], ["Zr", "4c", 0, 0.7641, 0.25], ["Au", "4c", 0, 0.414, 0.25]], "relaxed_in": "r²SCAN", "starting_structure": "a calculated one from the Alexandria database"}, "ground_state": {"method": "r²SCAN", "program": "dft", "energy_above_hull_meV_per_atom": 97, "magnetic_order": "antiferromagnetic", "kind_of_order_is_decided_in_this_method": false}, "notes_on_the_results": {"notes": ["The parameters are for atoms at rest. Velocities are for the γ ray of 77.3 keV. The splitting has the sign of eQVzz, for the ground level's tabulated quadrupole moment Q of +547 mb (Stone, IAEA, INDC(NDS)-0833, 2021).", "At Au the isomer shift comes out as +5.79 mm/s.", "At Au the calculation gives a contact hyperfine field of size 6.0 T.", "By Löwdin's projections in the DFT code, Au's d orbitals hold 9.57 electrons, and dxy + dx²−y² − (dxz + dyz)/2 − dz² is 0.00, with z along the axis of Vzz. These counts move charge from anions to cations, so they compare only between sites with like neighbours, and to about 0.03 electron. A positive imbalance makes Vzz more positive, but uneven p orbitals, which aren't counted, often outweigh it.", "The isomer shift is against a source in Pt, from the density at the nucleus by a straight line that is fitted to the measured shifts of 12 sites. It misses those by nearly a fifth of their range, so the shift isn't given as a value.", "The remaining notes are on the crystal's structure and ground state.", "The magnetic order is undecided, since the lowest states are too close to rank with confidence. DFT often gives a metal weak moments that the real one lacks, so this one's may not be real."]}, "run_times": {"this_property": ["r²SCAN single point with electric field gradients (12 atoms, 756 k-points, spin-polarised): 62 s on 16 vCPUs (Intel Xeon).", "r²SCAN single point with electric field gradients on a coarser k-mesh as a check (12 atoms, 378 k-points, spin-polarised): 1.7 min on 4 vCPUs (Intel Xeon).", "r²SCAN single point (12 atoms, 432 k-points, spin-polarised): 1.9 min on 16 vCPUs (Intel Xeon).", "Together these used 54 vCPU-minutes."]}}